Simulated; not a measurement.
{"formula": "Sr2RhH5", "space_group": "I4mm", "property": "electric field gradients and quadrupole couplings", "method": {"name": "r²SCAN", "program": "dft", "known_error": "In our tests on 74 crystals, 83 quadrupole couplings of various elements lay typically 10% from the measured ones, and within 25% four times in five, though small ones can be far off."}, "notes": ["The gradients are for atoms at rest. Vzz is the tensor's principal value of largest size. A coupling is the size of eQVzz/h, for the isotope's tabulated quadrupole moment Q (Stone, IAEA, INDC(NDS)-0833, 2021). A site's number counts its element's sites in the structure's order.", "Our tests had no ²H."], "structure": {"cell": {"a": 5.332, "c": 7.748}, "sites": [["Sr", "4b", 0, 0.5, 0], ["Rh", "2a", 0, 0, 0.2418], ["H", "2a", 0, 0, 0.0095], ["H", "8c", 0.2216, 0.2216, 0.2552]], "relaxed_in": "r²SCAN", "starting_structure": "a calculated one from the Materials Project"}, "values": {"sites": {"Sr": {"Vzz_1e21_V_per_m2": -2.34, "asymmetry": 0.55, "isotope": "87Sr", "quadrupole_coupling_size_MHz": 17.3, "highest_NQR_line_MHz": 2.81}, "Rh": {"Vzz_1e21_V_per_m2": -5.46, "asymmetry": 0.0}, "H1": {"Vzz_1e21_V_per_m2": 0.35, "asymmetry": 0.0, "Vzz_axis": "along c (towards a neighbouring Rh)", "isotope": "2H", "quadrupole_coupling_size_MHz": 0.024, "highest_NQR_line_MHz": 0.018}, "H2": {"Vzz_1e21_V_per_m2": 0.9, "asymmetry": 0.06, "Vzz_axis": "towards a neighbouring Rh", "isotope": "2H", "quadrupole_coupling_size_MHz": 0.062, "highest_NQR_line_MHz": 0.048}}}, "ground_state": {"method": "r²SCAN", "program": "dft", "energy_above_hull_meV_per_atom": 0, "magnetic_order": "none"}, "notes_on_the_results": {"notes": ["The remaining notes are on the crystal's structure and ground state.", "At its size, the gap in r²SCAN is typically 20 to 40% too narrow, by our tests, and can be under half the real one."]}, "run_times": {"this_property": ["r²SCAN single point with electric field gradients (8 atoms, 7×7×7 k-mesh): 9 s on 4 vCPUs (Intel Xeon)."]}}